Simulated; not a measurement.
{"formula": "Ca2Zn4Ga3Sn", "space_group": "P-4m2", "property": "relaxed structure and formation energy", "method": {"name": "r²SCAN", "program": "dft", "known_error": "On alloys and other crystals with few anions or none in our tests, it missed measured formation enthalpies by 0.05 eV per atom and volumes by 1.5% on average. Its competing phases and elements may have used any of our builds. Put on one zero, their energies agreed within 0.13 meV per atom in nine of ten, but about one magnetic run in fifty ended in another state."}, "notes": ["A learned potential took the relaxation's first steps, and DFT finished it. No distortion of lower symmetry was looked for, except any that an order of spins or orbitals brings, so the crystal may be unstable against one.", "The values with spin–orbit coupling rest on a further run, with no atom moved. All the others leave it out.", "The hull is built from a list of measured and predicted phases of these elements, in the same method. Most of those were relaxed by a learned potential and then loosely by DFT, which in a few left the potential's cell as it was.", "The states at the Fermi level are averaged over about 0.1 eV.", "A label such as Zn1 counts that element's sites, in the structure's order.", "Our list of phases has no other structure of this formula, so none was compared.", "r²SCAN puts grey tin, the reference for Sn, about 0.1 eV per atom too far below white tin, the metal (against the real difference in Mehl et al., arXiv:2010.07168). So a metal's formation energy can be about 0.1 eV too high for each Sn atom, as our fit to measured intermetallics also finds, with a wide scatter. That changes its energy above the hull only where elemental Sn is a competing phase."], "values": {"formation_energy_eV_per_atom": -0.368, "energy_above_hull_meV_per_atom": 44, "cohesive_energy_eV_per_atom": 2.55, "band_gap_eV": 0.0, "states_at_fermi_level_per_eV_per_atom": 0.29, "unenhanced_sommerfeld_coefficient_mJ_per_K2_per_mol_of_atoms": 0.69, "density_g_per_cm3": 5.61, "volume_Å3_per_atom": 19.82, "magnetic_order": "none", "formation_energy_with_spin_orbit_eV_per_atom": -0.368, "band_gap_with_spin_orbit_eV": 0.0, "states_at_fermi_level_with_spin_orbit_per_eV_per_atom": 0.29, "dimensions_of_bonding": 3, "is_polar": false, "nearest_neighbours_Å": {"Zn–Ga": 2.43, "Zn–Sn": 2.7, "Ca–Ga": 3.21}, "neighbours": {"Ca": "6 Ga (4 at 3.21 and 2 at 3.62 Å), 8 Zn (4 at 3.24 and 4 at 3.36 Å) and 2 Sn at 3.62 Å", "Zn1 and Zn2": "4 Ga at 2.56 Å, 4 Zn at 2.98 Å and 4 Ca at 3.36 Å [distorted cuboctahedron]", "Zn3": "3 Ga (1 at 2.43 and 2 at 2.70 Å), 2 Sn at 2.70 Å and 4 Ca at 3.24 Å", "Ga1": "4 Zn at 2.70 Å, 4 Sn at 2.98 Å and 4 Ca at 3.62 Å [distorted cuboctahedron]", "Ga2": "5 Zn (1 at 2.43 and 4 at 2.56 Å) and 4 Ca at 3.21 Å", "Sn": "4 Zn at 2.70 Å, 4 Ga at 2.98 Å and 4 Ca at 3.62 Å [distorted cuboctahedron]"}, "lowest_mixture_of_other_formulas": [{"formula": "CaZnGa3", "space_group": "I-4m2", "share_of_atoms": 0.5, "formation_energy_eV_per_atom": -0.438, "structure_is_from": "Alexandria"}, {"formula": "CaZnSn", "space_group": "P6_3mc", "share_of_atoms": 0.249, "formation_energy_eV_per_atom": -0.59, "structure_is_from": "the Materials Project"}, {"formula": "Ca4Zn51", "space_group": "R-3", "share_of_atoms": 0.234, "formation_energy_eV_per_atom": -0.196, "structure_is_from": "the Materials Project"}, {"formula": "Sn", "share_of_atoms": 0.017}], "energy_above_that_mixture_meV_per_atom": 44}, "structure": {"cell": {"a": 4.219, "c": 11.132}, "sites": [["Ca", "2g", 0, 0.5, 0.2354], ["Zn", "1a", 0, 0, 0], ["Zn", "1b", 0.5, 0.5, 0], ["Zn", "2g", 0, 0.5, 0.6511], ["Ga", "1c", 0.5, 0.5, 0.5], ["Ga", "2g", 0, 0.5, 0.8698], ["Sn", "1d", 0, 0, 0.5]], "relaxed_in": "r²SCAN", "before_relaxation": {"source": "a calculated one from the Alexandria database", "space_group": "P-4m2", "cell": {"a": 4.307, "c": 11.1}, "sites": [["Ca", "2g", 0, 0.5, 0.2359], ["Zn", "1a", 0, 0, 0], ["Zn", "1b", 0.5, 0.5, 0], ["Zn", "2g", 0, 0.5, 0.6505], ["Ga", "1c", 0.5, 0.5, 0.5], ["Ga", "2g", 0, 0.5, 0.8706], ["Sn", "1d", 0, 0, 0.5]]}}, "notes_on_the_results": {"notes": ["The formation energy is relative to fcc Ca, hcp Zn, α-Ga and grey Sn.", "No lower state came from starting with parallel spins."]}, "run_times": {"relaxation_and_ground_state": ["The learned potential PET-MAD, first guess at the structure, which DFT may not use (10 atoms): 12 s on 4 vCPUs (AMD EPYC).", "r²SCAN single point, 5 runs (10 atoms): from 11 s (196 k-points, light settings) to 19 s (432 k-points) on 4 vCPUs (AMD EPYC), summing to 76 s.", "r²SCAN relaxation (10 atoms, 196 k-points, 5 steps): 10 s on 16 vCPUs (AMD EPYC).", "r²SCAN single point with band energies (10 atoms, 256 k-points, bands at 121 k-points): 19 s on 16 vCPUs (AMD EPYC).", "r²SCAN single point with density of states (10 atoms, 147 k-points, 1,176-point k-mesh for the density of states): 13 s on 16 vCPUs (AMD EPYC).", "r²SCAN+SOC single point with density of states (10 atoms, 147 k-points, 1,176-point k-mesh for the density of states): 36 s on 16 vCPUs (AMD EPYC).", "Together these used 27 vCPU-minutes."]}}